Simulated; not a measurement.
{"formula": "Ca3SbBO3", "space_group": "P6_3/mmc", "property": "point defect", "of": {"defect": "O vacancy"}, "method": {"name": "HSE06 supercell at one k-point, with the atoms held where r²SCAN left them after a search in PBEsol, and corrected for its size", "program": "VASP 6.6.1, with our DFT code for the band gap and the permittivities, and pydefect 0.10.1 for the correction", "known_error": "Seven anion vacancies' levels were 0.5 eV from measured ones on average."}, "notes": ["Charges from +2 to −2 were calculated, in a supercell of 64 atoms whose images lie 10.3 Å apart. There, at one mean-value k-point, away from Γ, VASP relaxed eight defect structures with PBEsol, and then, with r²SCAN, the best at each charge that the defect held. A relaxation stops, often at its first step in the second functional, once it is predicted to gain under 4 meV more in the first or 8 meV in the second, and that gain is counted. One that runs out of steps may have up to 50 meV left. The size correction (after Kumagai and Oba) uses a static permittivity of 10.0 to 13.8 by axis.", "The remaining notes are on the crystal's structure and ground state.", "The gap in r²SCAN is typically 20 to 30% too narrow, by our tests.", "With spin–orbit coupling a gap in r²SCAN is usually too narrow, so it needn't be nearer the real one than the gap without."], "caution": "Some of these results are doubtful; see the notes after them.", "structure": {"cell": {"a": 5.132, "c": 12.781}, "sites": [["Ca", "2b", 0, 0, 0.25], ["Ca", "4f", "1/3", "2/3", 0.6135], ["Sb", "2a", 0, 0, 0], ["B", "2c", "1/3", "2/3", 0.25], ["O", "6h", 0.4879, 0.9758, 0.25]], "relaxed_in": "r²SCAN", "starting_structure": "a calculated one, made by putting other elements into a structure from the Materials Project or the Crystallography Open Database and relaxing it with the learned potential PET-OMat"}, "values": {"host_band_gap_eV": 2.89, "stable_charges": [2, 1, 0], "transition_levels": [{"charges": "+2/+1", "above_valence_band_eV": 0.61, "below_conduction_band_eV": 2.29}, {"charges": "+1/0", "above_valence_band_eV": 0.84, "below_conduction_band_eV": 2.06}]}, "ground_state": {"method": "r²SCAN", "program": "our DFT code", "energy_above_hull_meV_per_atom": 0, "magnetic_order": "none"}, "notes_on_the_results": {"notes": ["VASP then ran HSE06 on four of the defect's structures and on the perfect cell, with the atoms held. Those are the states that were stable in r²SCAN or might become so, and the hybrid hasn't tested any other charge. The valence-band top is the perfect cell's highest level, moved by r²SCAN's step from its k-point to the true top, and the gap of 2.9 eV is HSE06's by our DFT code. These values leave out spin–orbit coupling, which narrows the ground state's gap by 0.16 eV.", "As the Fermi level rises through the gap, the defect's charge goes from +2 to +1, then 0. (+2/+1) lies 0.61 eV above the valence-band top and 2.29 eV below the conduction-band bottom. (+1/0) lies 0.84 eV above the valence-band top and 2.06 eV below the conduction-band bottom. No negative state was found to be stable in the gap (though the crossing (0/−1) lies only 0.13 eV inside the conduction band).", "Counting from the valence-band top, the study from r²SCAN's energies, in the same gap, has (+2/+1) at 0.42 eV; (+1/0) at 0.77 eV.", "At a charge of +2, its nearest B (at first 1.37 Å away) moves about 0.4 Å outwards. At a charge of +1, with one unpaired electron and 45% of the atoms' spin on one B, its nearest B (at first 1.37 Å away) moves by under 0.05 Å on average. At a charge of 0, its nearest B (at first 1.37 Å away) moves about 0.2 Å inwards.", "The charge +1 is stable by only 0.11 eV, which is within this method's error, so it may not be stable at all. HSE06 often makes so wide a gap too narrow, by a few tenths of an eV or, in the widest, by over 2 eV, so levels may lie further from one edge or both than is given, and one just inside the true gap may be missed."]}, "run_times": {"this_property": ["Our DFT code, r²SCAN single point (16 atoms, 50 k-points): 10 s on 4 vCPUs (Intel Xeon).", "Our DFT code, HSE06 single point with band energies (16 atoms, 50 k-points, bands at 1 k-point): 49 s on 16 vCPUs (Intel Xeon).", "Our DFT code, r²SCAN single point with band energies (16 atoms, 108 k-points, bands at 4 k-points): 16 s on 4 vCPUs (Intel Xeon).", "Our DFT code, r²SCAN DFPT Γ-point phonons, permittivity and Born charges with their ground state (16 atoms, 81 k-points, further k-points of its own for the field's response): 46 s on 16 vCPUs (AMD EPYC).", "pydefect, finite-size charge corrections, 14 runs: 2 to 4 s each on 4 vCPUs, summing to 32 s.", "Its runs, timed or not, include those on the perfect crystal, and the semilocal search for the defect's structures."]}}